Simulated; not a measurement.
{"formula": "AgNb2F11", "space_group": "Ibam", "property": "spin–orbit splittings at the band edges", "method": {"name": "r²SCAN with spin–orbit coupling", "program": "dft", "known_error": "In our tests on 11 semiconductors with no atom heavier than tellurium, r²SCAN's split-off energies were typically 5% under the measured ones (in Carrier and Wei, arXiv:cond-mat/0403409), while its gaps are usually too narrow, and its spin splittings have had only one test against measurement (Sakano et al., arXiv:1205.3005)."}, "notes": ["The bands, and so the gap, were made self-consistent with spin–orbit coupling, with no atom moved.", "The crystal has an inversion, which with time reversal keeps every level twofold, so no band's spins are split.", "Coordinates of k are in the reciprocal axes of the conventional cell.", "The remaining notes are on the crystal's structure and ground state.", "r²SCAN puts Cu's and Ag's filled d levels too high, so such a compound's gap is typically 1 to 2 eV too narrow, and can close."], "values": {"r²SCAN_gap_without_the_coupling_eV": 2.75, "r²SCAN_gap_with_the_coupling_eV": 2.6, "valence_top_at": "zone-boundary point k = (0, 0, 1)", "conduction_bottom_at": "Γ", "valence_spin_splitting_meV": 0, "valence_spin_splitting_coefficient_α_eV_Å": 0, "conduction_spin_splitting_meV": 0, "conduction_spin_splitting_coefficient_α_eV_Å": 0}, "structure": {"cell": {"a": 7.867, "b": 10.122, "c": 10.661}, "sites": [["Ag", "4a", 0, 0, 0.25], ["Nb", "8j", 0.1174, 0.3161, 0], ["F", "4d", 0.5, 0, 0], ["F", "8j", 0.1292, 0.7114, 0], ["F", "16k", 0.1047, 0.1833, 0.1247], ["F", "16k", 0.2422, 0.4059, 0.1247]], "relaxed_in": "r²SCAN", "starting_structure": "a calculated one from the Alexandria database"}, "ground_state": {"method": "r²SCAN", "program": "dft", "energy_above_hull_meV_per_atom": 29, "magnetic_order": "none"}, "notes_on_the_results": {"notes": ["Without the coupling, neither edge is a threefold level that lies clear of the other bands, so no split-off energy is given."]}, "run_times": {"this_property": ["r²SCAN+SOC single point with band energies (28 atoms, 3×3×3 k-mesh, with a search for the band edges over many further k-points): 19 s on 16 vCPUs (AMD EPYC)."]}}